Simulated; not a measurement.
{"formula": "LaMgGa", "space_group": "P-62m", "property": "electric field gradients and quadrupole couplings", "method": {"name": "r²SCAN", "program": "dft", "known_error": "In our tests on 74 crystals, 83 quadrupole couplings of various elements lay typically 10% from the measured ones, and within 25% four times in five, though small ones can be far off."}, "notes": ["The gradients are for atoms at rest. Vzz is the tensor's principal value of largest size. A coupling is the size of eQVzz/h, for the isotope's tabulated quadrupole moment Q (Stone, IAEA, INDC(NDS)-0833, 2021). A site's number counts its element's sites in the structure's order."], "caution": "Some of these results are doubtful; see the notes after them.", "values": {"sites": {"La": {"Vzz_1e21_V_per_m2": 11.4, "asymmetry": 0.53, "isotope": "139La", "quadrupole_coupling_size_MHz": 56.7, "highest_NQR_line_MHz": 11.8}, "Mg": {"Vzz_1e21_V_per_m2": -0.46, "asymmetry": 0.31, "isotope": "25Mg", "quadrupole_coupling_size_MHz": 2.21, "highest_NQR_line_MHz": 0.652}, "Ga1": {"Vzz_1e21_V_per_m2": -0.04, "asymmetry": 0.0, "Vzz_axis": "along c", "isotope": "69Ga", "quadrupole_coupling_size_MHz": 0.173, "highest_NQR_line_MHz": 0.086}, "Ga2": {"Vzz_1e21_V_per_m2": -5.07, "asymmetry": 0.0, "Vzz_axis": "along c", "isotope": "69Ga", "quadrupole_coupling_size_MHz": 21.0, "highest_NQR_line_MHz": 10.5}}}, "structure": {"cell": {"a": 7.584, "c": 4.628}, "sites": [["La", "3f", 0.4236, 0, 0], ["Mg", "3g", 0.7591, 0, 0.5], ["Ga", "1a", 0, 0, 0], ["Ga", "2d", "1/3", "2/3", 0.5]], "relaxed_in": "r²SCAN", "starting_structure": "a measured one from the Crystallography Open Database"}, "ground_state": {"method": "r²SCAN", "program": "dft", "energy_above_hull_meV_per_atom": 0, "magnetic_order": "none"}, "notes_on_the_results": {"notes": ["By Löwdin's projections, Ga1's p orbital along the axis of Vzz holds 1.20 electrons, and the two across it 1.04 each on average; Ga2's p orbital along the axis of Vzz holds 0.93 electrons, and the two across it 0.98 each on average. These counts move charge from anions to cations, so they compare only between sites with like neighbours, and to about 0.03 electron. So small an imbalance says little about the gradient.", "At La and Mg, a coarser mesh of k-points may change the gradient by up to a quarter, or by 0.04 × 10²¹ V/m² where it is small."]}, "run_times": {"this_property": ["r²SCAN single point with electric field gradients (9 atoms, 2,178 k-points): 14 s on 16 vCPUs (AMD EPYC).", "r²SCAN single point with electric field gradients (9 atoms, 1,134 k-points): 54 s on 4 vCPUs (Intel Xeon).", "r²SCAN single point (9 atoms, 539 k-points): 22 s on 4 vCPUs (AMD EPYC).", "Together these used 8.8 vCPU-minutes."]}}